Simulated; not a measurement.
{"formula": "Sm2Ti2O5S2", "space_group": "I4/mmm", "property": "elastic stiffness", "method": {"name": "r²SCAN, from the stresses under strains of about 1% with the atoms relaxed, at 0 K", "program": "our DFT code", "known_error": "In our tests of r²SCAN on semiconductors and insulators without moments, the bulk modulus was typically 6% from the measured one (167 crystals), and the shear modulus 4%, mostly too high (57)."}, "notes": ["The constants are the independent ones, in Voigt's notation, with x along a and y in the plane of a and b.", "The first three moduli are a polycrystal's, as Hill's means of Reuss's and Voigt's bounds, and they give the sound speeds and the Debye temperature. The hydrostatic bulk modulus is a single crystal's, in the limit of zero pressure. The minimum conductivity is Cahill's estimate of what vibrations alone would carry in the same solid fully disordered, at high temperature, and isn't the crystal's.", "An elastically stable crystal can still have unstable vibrations.", "With 4f held in the core, any softening from those electrons' order or their response to a strain is left out. In our tests on 19 such crystals of trivalent lanthanides, eight of them elements, the bulk modulus was typically 4% from the measured one.", "The remaining notes are on the crystal's structure and ground state.", "Sm is calculated as trivalent, with its 4f electrons held in the core, so their moment and levels are left out. Its PAW file is pslibrary's, regenerated with an added f projector that was set by agreement with VASP.", "Sm's empty 4f level may really lie below the conduction band, and narrow the gap.", "The gap in r²SCAN is typically 20 to 30% too narrow, by our tests."], "values": {"bulk_modulus_GPa": 140, "shear_modulus_GPa": 65.7, "young_modulus_GPa": 171, "poisson_ratio": 0.3, "elastically_stable": true, "elastic_constants_GPa": {"C11": 262, "C12": 92.5, "C13": 99.3, "C33": 176, "C44": 49.0, "C66": 116}, "density_g_per_cm3": 5.33, "hydrostatic_bulk_modulus_GPa": 138, "bulk_modulus_bounds_GPa": [138, 142], "shear_modulus_bounds_GPa": [61.4, 70.0], "universal_anisotropy_index": 0.73, "bulk_over_shear_modulus": 2.13, "young_moduli_along_x_y_z_GPa": [199, 199, 120], "linear_compressibilities_along_x_y_z_per_TPa": [1.8, 1.8, 3.66], "longitudinal_sound_speed_km_per_s": 6.54, "transverse_sound_speed_km_per_s": 3.51, "mean_sound_speed_km_per_s": 3.92, "debye_temperature_K": 470, "minimum_lattice_thermal_conductivity_W_per_m_K": 1.2}, "structure": {"cell": {"a": 3.816, "c": 23.136}, "sites": [["Sm", "4e", 0, 0, 0.3344], ["Ti", "4e", 0, 0, 0.0776], ["O", "2a", 0, 0, 0], ["O", "8g", 0, 0.5, 0.0972], ["S", "4e", 0, 0, 0.2038]], "relaxed_in": "r²SCAN", "starting_structure": "a measured one from the Crystallography Open Database"}, "ground_state": {"method": "r²SCAN", "program": "our DFT code", "energy_above_hull_meV_per_atom": 0, "magnetic_order_without_4f_moments": "none"}, "repeats": [{"of": "small strains", "report": ["VASP relaxed and strained the crystal again, in r²SCAN.", "Elastic constants in GPa (atoms relaxed under strains of about 1%, x along a and y in the plane of a and b): C₁₁ = 261, C₁₂ = 92.7, C₁₃ = 98.3, C₃₃ = 175, C₄₄ = 49.2, C₆₆ = 116.", "A polycrystal, by Hill's mean: bulk modulus 139 GPa, shear modulus 65.7 GPa, Young's modulus 170 GPa, Poisson's ratio 0.30.", "The f projector that our DFT code uses for Sm was set by agreement with VASP, so the two codes aren't wholly independent here."], "run_times": {"this_calculation": ["The learned potential PET-OMat, finite-difference Hessian to precondition DFT's relaxation, 5 runs (11 atoms): 9 to 11 s each on 4 vCPUs (Intel Xeon), summing to 51 s."]}}], "run_times": {"this_property": ["Our DFT code, r²SCAN relaxation in a fixed cell for the elastic constants, 3 runs (11 atoms, 128 k-points): from 16 s (5 steps) to 20 s (6 steps) on 16 vCPUs (AMD EPYC), summing to 55 s.", "Our DFT code, r²SCAN relaxation in a fixed cell for the elastic constants, 2 runs (11 atoms, 128 k-points): 16 s (2 steps) and 34 s (5 steps) on 4 vCPUs (AMD EPYC).", "Together these used 18 vCPU-minutes."]}}